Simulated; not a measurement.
{"formula": "Cs3Na2UCl9", "space_group": "P-3m1", "property": "Bader charges", "method": {"name": "r²SCAN+U (U = 1 eV on uranium), with Bader's analysis of the density", "program": "our DFT code", "known_error": "In our tests on over 100 crystals, our DFT code's and VASP's mean charges of an element differed by 0.01 e in the median, and by about 0.3 e at most, in perchlorates, where our DFT code's match a calculation with all the electrons."}, "notes": ["Sites are numbered by element in the order of the structure's list, and are given only where an element's atoms differ by 0.05 e or more.", "A Bader charge is not an oxidation state: in a salt it's usually smaller, and in an alloy it also counts how the atoms share the space.", "Our own script averages the atoms' charges, and gives any maximum of the density on a bond between two like atoms of a non-metal or metalloid to those atoms.", "The values leave out spin–orbit coupling.", "The remaining notes are on the crystal's structure and ground state.", "The ground state's moments on uranium are the spins alone, without the orbital moments that spin–orbit coupling brings. The real moments on uranium, and their order, may be quite different, or they may vanish.", "In our tests on UO₂, CeO₂ and CeF₃, the gap in r²SCAN+U was about 1 to 3 eV too narrow (against the measured gaps in Chen and Kaltsoyannis, J. Phys. Chem. C 126, 11426, 2022; Lukens et al., Chemical Science, 2023; and Itoh et al., Journal of Luminescence, 2009).", "With spin–orbit coupling a gap in r²SCAN+U is usually too narrow, so it needn't be nearer the real one than the gap without.", "r²SCAN+U can choose the wrong magnetic order, or give one to a crystal that really has none."], "caution": "The crystal's structure or ground state is in some doubt; see the notes after the results.", "values": {"mean_charges_e": {"Cs": 0.89, "Na": 0.88, "U": 2.43, "Cl": -0.76}, "charges_of_unlike_sites_e": {"Cl1": -0.86, "Cl2": -0.71}, "mean_basin_volumes_Å3": {"Cs": 40.7, "Na": 9.0, "U": 18.8, "Cl": 35.8}}, "structure": {"cell": {"a": 7.661, "c": 9.554}, "sites": [["Cs", "1a", 0, 0, 0], ["Cs", "2d", "1/3", "2/3", 0.2784], ["Na", "2d", "1/3", "2/3", 0.8507], ["U", "1b", 0, 0, 0.5], ["Cl", "3e", 0.5, 0, 0], ["Cl", "6i", 0.1625, 0.8375, 0.6577]], "relaxed_in": "r²SCAN+U (U = 1 eV on uranium)", "starting_structure": "a calculated one from the Alexandria database"}, "ground_state": {"method": "r²SCAN+U", "program": "our DFT code", "energy_above_hull_meV_per_atom": 25, "magnetic_order": "ferromagnetic", "kind_of_order_is_decided_in_this_method": false}, "notes_on_the_results": {"notes": ["The remaining notes are on the crystal's structure and ground state.", "The magnetic order is undecided, since the lowest states are too close to rank with confidence. The spins lie 7.7 Å or more apart and hardly couple, so they would be paramagnetic at all but the lowest temperatures.", "The gap depends on the order: in r²SCAN+U and on the same k-points, another state, with opposed spins and no net moment, has a gap that is 0.05 eV wider.", "An order of the f orbitals shifts atoms by up to 0.01 Å, which is averaged out in the structure that is given."]}, "run_times": {"this_property": ["Our DFT code, r²SCAN+U single point with Bader charges (15 atoms, 128 k-points, spin-polarised): 88 s on 16 vCPUs (Intel Xeon)."]}}